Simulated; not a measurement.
{"formula": "C16H18N2O9", "space_group": "P1", "property": "Bader charges", "method": {"name": "r²SCAN+rVV10, with Bader's analysis of the density", "program": "our DFT code", "known_error": "In our tests on over 100 crystals, our DFT code's and VASP's mean charges of an element differed by 0.01 e in the median, and by about 0.3 e at most, in perchlorates, where our DFT code's match a calculation with all the electrons."}, "notes": ["Sites are numbered by element in the order of the structure's list, and are given only where an element's atoms differ by 0.05 e or more.", "A Bader charge is not an oxidation state: in a salt it's usually smaller, and in an alloy it also counts how the atoms share the space.", "Our own script averages the atoms' charges, and gives any maximum of the density on a bond between two like atoms of a non-metal or metalloid to those atoms.", "The remaining notes are on the crystal's structure and ground state.", "In a crystal of molecules, the gap in r²SCAN+rVV10 was typically 35 to 45% narrower than by G₀W₀ in our tests."], "structure": {"cell": {"a": 3.649, "b": 9.954, "c": 11.194, "alpha": 86.25, "beta": 80.11, "gamma": 83.62}, "sites": [["C", "1a", 0, 0, 0], ["C", "1a", 0.0289, 0.1307, 0.3995], ["C", "1a", 0.0626, 0.9299, 0.1076], ["C", "1a", 0.1498, 0.9443, 0.8892], ["C", "1a", 0.2667, 0.8027, 0.1046], ["C", "1a", 0.331, 0.5008, 0.5536], ["C", "1a", 0.3546, 0.7335, 0.221], ["C", "1a", 0.3522, 0.8171, 0.8856], ["C", "1a", 0.4053, 0.7455, 0.9937], ["C", "1a", 0.5282, 0.7615, 0.7672], ["C", "1a", 0.6156, 0.2947, 0.572], ["C", "1a", 0.6767, 0.3385, 0.4491], ["C", "1a", 0.7548, 0.1669, 0.611], ["C", "1a", 0.7872, 0.1363, 0.9997], ["C", "1a", 0.8866, 0.2577, 0.3603], ["C", "1a", 0.9619, 0.086, 0.5221], ["H", "1a", 0.0804, -0.0137, 0.5487], ["H", "1a", 0.112, 1.0013, 0.8057], ["H", "1a", 0.2002, 0.0641, 0.3346], ["H", "1a", 0.1584, 0.5935, 0.5768], ["H", "1a", 0.198, 0.4351, 0.0175], ["H", "1a", 0.2993, 0.4043, 0.7259], ["H", "1a", 0.3288, 0.487, 0.1346], ["H", "1a", 0.4761, 0.5278, 0.363], ["H", "1a", 0.5687, 0.6476, 0.9914], ["H", "1a", 0.5061, 0.2747, 0.1003], ["H", "1a", 0.6016, 0.8016, 0.5927], ["H", "1a", 0.595, 0.765, 0.4132], ["H", "1a", 0.7044, 0.1341, 0.7061], ["H", "1a", 0.8951, 0.3644, 0.8866], ["H", "1a", 0.895, 0.5191, 0.8456], ["H", "1a", 0.9373, 0.2928, 0.2659], ["H", "1a", 0.9961, 0.7816, 0.4267], ["H", "1a", 0.9537, 0.9739, 0.194], ["O", "1a", 0.0521, 0.4397, 0.8713], ["O", "1a", 0.3445, 0.8098, 0.308], ["O", "1a", 0.2678, 0.4077, 0.0968], ["O", "1a", 0.438, 0.6074, 0.2256], ["O", "1a", 0.4603, 0.8403, 0.6736], ["O", "1a", 0.6478, 0.1796, 0.1076], ["O", "1a", 0.7263, 0.6531, 0.7577], ["O", "1a", 0.7684, 0.7484, 0.4736], ["O", "1a", 0.7499, 0.2015, 0.9044], ["N", "1a", 0.4009, 0.4002, 0.6336], ["N", "1a", 0.492, 0.4674, 0.4424]], "relaxed_in": "r²SCAN+rVV10", "starting_structure": "a measured one from the Crystallography Open Database"}, "values": {"mean_charges_e": {"C": 0.43, "H": 0.4, "O": -1.26, "N": -1.37}, "charges_of_unlike_sites_e": {"C1": -0.01, "C2": -0.02, "C3": -0.01, "C4": -0.02, "C5": -0.01, "C6": 1.14, "C7": 1.73, "C8": -0.01, "C9": -0.03, "C10": 1.68, "C11": 0.38, "C12": 0.38, "C13": 0.01, "C14": 1.68, "C15": 0.01, "C16": -0.01, "H1": 0.07, "H2": 0.11, "H3": 0.08, "H4": 0.21, "H5": 0.63, "H6": 0.55, "H7": 0.64, "H8": 0.56, "H9": 0.09, "H10": 0.67, "H11": 0.67, "H12": 0.64, "H13": 0.1, "H14": 0.63, "H15": 0.64, "H16": 0.12, "H17": 0.63, "H18": 0.12}, "mean_basin_volumes_Å3": {"C": 9.0, "H": 3.6, "O": 17.7, "N": 14.3}}, "ground_state": {"method": "r²SCAN+rVV10", "program": "our DFT code", "energy_above_hull_meV_per_atom": 142, "magnetic_order": "none"}, "notes_on_the_results": {"notes": ["The remaining notes are on the crystal's structure and ground state.", "Its volume ends 8% smaller than in the measured structure from which it began. The calculation leaves out thermal and zero-point expansion."]}, "run_times": {"this_property": ["Our DFT code, r²SCAN+rVV10 single point with Bader charges (45 atoms, 108 k-points): 41 s on 16 vCPUs (AMD EPYC)."]}}